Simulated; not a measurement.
{"formula": "CdZnSe2", "space_group": "P3m1", "property": "orbital make-up of the electronic states", "method": {"name": "r²SCAN+rVV10, with Löwdin's projections of the states", "program": "our DFT code", "known_error": "In our tests on 61 crystals, our DFT code and VASP agreed within 0.05 eV on a centre and 1 point on a share nine times in ten, but another choice of orbitals often changes a share by 10 to 60% of itself, and typically moves a centre by 0.1 eV, or by 0.3 for an early metal's d and 0.7 for a metal's p."}, "notes": ["Our DFT code projects the states on free atoms' orbitals, made orthogonal by Löwdin's method, and our own script averages over energy, so counts and shares are approximate.", "A shell's centre is the mean energy of the middle 80% of its filled states, over all its element's atoms, and its marks are the means around their 10% and 90% points. Its count includes its share of the bonds, so a formally empty shell has one too.", "In our tests against measurement (in arXiv:1505.05245 and arXiv:2007.11150), r²SCAN put the d states of Zn and Cd 1.6 to 3.2 eV too high.", "Energies are from the valence-band top, and states are counted down to −17 eV. A shell may have gaps between its marks, so its centre is a mean and needn't be a level. Weight in a distant band can pull a mark far out, and the centre too.", "The shares of the highest filled and the lowest empty state are means over any states that are degenerate with them. Those within 0.3 eV can differ, since a flatter band nearby can outweigh that state.", "These states are calculated without spin–orbit coupling, which would split Se 4p.", "The remaining notes are on the crystal's structure and ground state.", "The gap in r²SCAN+rVV10 is typically 20 to 30% too narrow, by our tests."], "caution": "Some of these results are doubtful; see the notes after them.", "structure": {"cell": {"a": 4.13, "c": 6.857}, "sites": [["Cd", "1a", 0, 0, 0], ["Zn", "1b", "1/3", "2/3", 0.492], ["Se", "1a", 0, 0, 0.3836], ["Se", "1b", "1/3", "2/3", 0.8476]], "relaxed_in": "r²SCAN+rVV10", "starting_structure": "a calculated one from the Open Quantum Materials Database"}, "values": {"filled_shells": {"Cd 4d": {"electrons_per_atom": 10.0, "centre_eV": -8.0, "lower_mark_eV": -8.2, "upper_mark_eV": -7.6}, "Zn 3d": {"electrons_per_atom": 10.0, "centre_eV": -6.51, "lower_mark_eV": -6.7, "upper_mark_eV": -6.2}, "Se 4p": {"electrons_per_atom": 5.2, "centre_eV": -2.36, "lower_mark_eV": -5.2, "upper_mark_eV": -0.8}}, "shares_within_0.3_eV_of_the_valence_band_top_percent": {"Se 4p": 92, "Cd 4d": 4, "Zn 3d": 2, "the rest": 2}, "shares_within_0.3_eV_of_the_conduction_band_bottom_percent": {"Se 4p": 8, "the rest": 91}, "shares_of_the_highest_filled_state_percent": {"Se 4p": 93, "Cd 4d": 4, "Zn 3d": 2, "the rest": 1}, "shares_of_the_lowest_empty_state_percent": {"the rest": 100}}, "ground_state": {"method": "r²SCAN+rVV10", "program": "our DFT code", "energy_above_hull_meV_per_atom": 29, "magnetic_order": "none"}, "notes_on_the_results": {"notes": ["At the conduction-band bottom the band is so light that few k-points lie near it, so the shares within 0.3 eV of it may be off by 10 points.", "The rest of the states lies in shells that aren't named, such as most elements' outer s, or in no orbital, as between the atoms. At the conduction-band bottom it is so large that the named shells are a poor description. Most metals' empty p shells aren't projected on, so their neighbours' counts and shares take in part of that weight.", "The remaining notes are on the crystal's structure and ground state.", "Another structure of this formula, one built by analogy in space group I-42d, lies 25 meV per atom below the crystal."]}, "run_times": {"this_property": ["Our DFT code, r²SCAN+rVV10 single point with density of states (4 atoms, 196 k-points, 2,048-point k-mesh for the density of states): 22 s on 4 vCPUs (AMD EPYC)."]}}